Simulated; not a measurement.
{"formula": "SnGe7", "space_group": "P-43m", "property": "surface energy and work function", "of": {"face": "(1 1 1)", "terminations": ["3 Ge, with Ge at 0.11 Å beneath it as cut", "SnGe3, with Ge at 0.75 Å beneath it as cut"]}, "method": {"name": "r²SCAN on a slab", "program": "dft", "known_error": "In our r²SCAN tests, work functions were 0.2 eV too low on average and up to 0.7 (37 faces of 16 crystals), and five elements' mean surface energies within 21% of measurement; compounds' are untested."}, "notes": ["The surface stress is rough: in our test on one face of a metal, it went from 0.8 to 1.9 N/m with the mesh and the thickness.", "The cut breaks 5.2 Ge–Ge (2.48 Å) and 1.7 Sn–Ge (2.59 Å) bonds per nm², for the two new faces together.", "The slab's two sides differ, so its energy and stress are their means, and any pair of numbers is in the order of the terminations.", "The slab is bare and stoichiometric. A learned potential (PET-OMat) chose its cut and starting positions, from which r²SCAN relaxed it, with its middle held. A reconstruction may have been missed, and no other thickness was tried.", "The values leave out spin–orbit coupling.", "The remaining notes are on the crystal's structure and ground state.", "r²SCAN puts grey tin, the reference for Sn, about 0.1 eV per atom too far below white tin, the metal (against the real difference in Mehl et al., arXiv:2010.07168). So a metal's formation energy can be about 0.1 eV too high for each Sn atom, as our fit to measured intermetallics also finds, with a wide scatter. That changes its energy above the hull only where elemental Sn is a competing phase."], "caution": "The crystal's structure or ground state is in some doubt; see the notes after the results.", "values": {"mean_surface_energy_J_per_m2": 1.12, "work_function_eV": [4.98, 4.75], "mean_tensile_surface_stress_averaged_over_directions_N_per_m": 0.2, "outer_atoms_move_out_from_slab_middle_A": [{"Ge": 0.16}, {"Sn": -0.49, "Ge": 0.13}]}, "structure": {"cell": {"a": 5.795}, "sites": [["Sn", "1a", 0, 0, 0], ["Ge", "3c", 0, 0.5, 0.5], ["Ge", "4e", 0.2584, 0.2584, 0.2584]], "relaxed_in": "r²SCAN", "starting_structure": "an ordered model of a disordered alloy, made by putting other elements into a structure from the Materials Project or the Crystallography Open Database and relaxing it with the learned potential PET-OMat", "slab": {"atoms": 32, "thickness_A": 13.4, "surface_cell": {"a": 8.19, "b": 8.19, "gamma": 60.0}}}, "ground_state": {"method": "r²SCAN", "program": "dft", "energy_above_hull_meV_per_atom": 35, "magnetic_order": "none"}, "notes_on_the_results": {"notes": ["The remaining notes are on the crystal's structure and ground state.", "The ground state's bands, in r²SCAN, touch or overlap only slightly, and that functional can close a real gap."]}, "run_times": {"this_property": ["The learned potential PET-OMat, first guess at the structure, which DFT may not use (8 atoms): 7 s on 4 vCPUs (Intel Xeon).", "The learned potential PET-OMat, screening and relaxations of candidate slabs, 3 runs (at most 112 atoms): from 36 s (1 face) to 2.8 min (9 faces) on 16 vCPUs (AMD EPYC), summing to 4.6 min.", "r²SCAN relaxation in a fixed cell, 5 runs (cell with vacuum): from 46 s (32 atoms, 25 k-points, 7 steps) to 2.8 min (48 atoms, 28 k-points, 6 steps) on 16 vCPUs (AMD EPYC), summing to 8.9 min.", "r²SCAN single point, 7 runs: from 25 s (16 atoms, 588 k-points) to 2.4 min (48 atoms, 50 k-points, cell with vacuum) on 16 vCPUs (AMD EPYC), summing to 8.7 min.", "r²SCAN single point, 2 runs (8 atoms): 69 s (980 k-points) and 90 s (1,120 k-points) on 4 vCPUs (AMD EPYC).", "r²SCAN single point with band energies, 2 runs (48 atoms, 50 k-points, bands at 18 k-points, cell with vacuum): 2.5 to 3.0 min each on 16 vCPUs (AMD EPYC).", "Together these used 7.6 vCPU-hours.", "These runs were for 5 cuts of its faces together."]}}